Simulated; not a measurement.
{"formula": "Rb2AuI8", "space_group": "C2/m", "property": "plasma frequency and Fermi velocity", "method": {"name": "r²SCAN+rVV10", "program": "The DFT code and BoltzTraP2 26.3.1", "known_error": "In our tests on 28 metals, its plasma frequencies missed the measured ones by 13% in the median and were mostly too high, most of all in the magnets Fe and FeSn, at 1.7 and 2.6 times the measured."}, "notes": ["BoltzTraP2 interpolated the bands from 326 irreducible k-points. The sums over the Fermi surface are at 300 K, without spin–orbit coupling. The plasma frequency is Drude's, unscreened. All electrons are taken to have one mean free path λ, which isn't calculated. Correlations that make electrons heavier are left out."], "caution": "Some of these results are doubtful; see the notes after them.", "structure": {"cell": {"a": 18.934, "b": 7.006, "c": 7.453, "beta": 101.16}, "sites": [["Rb", "4i", 0.2752, 0, 0.2387], ["Au", "2a", 0, 0, 0], ["I", "4i", 0.0787, 0, 0.3338], ["I", "4i", 0.1197, 0, 0.8578], ["I", "4i", 0.2921, 0, 0.7455], ["I", "4i", 0.4421, 0, 0.5911]], "relaxed_in": "r²SCAN+rVV10", "starting_structure": "a calculated one from the Alexandria database"}, "values": {"plasma_frequency_eV": 1.47, "rms_fermi_velocity_1e5_m_per_s": 5.18, "resistivity_times_mean_free_path_1e-16_ohm_m2": 126, "lowest_plasma_frequency_eV": 0.21, "highest_plasma_frequency_eV": 2.51, "resistivity_times_mean_free_path_along_best_axis_1e-16_ohm_m2": 43.9, "resistivity_times_mean_free_path_along_worst_axis_1e-16_ohm_m2": null}, "ground_state": {"method": "r²SCAN+rVV10", "program": "dft", "energy_above_hull_meV_per_atom": 86, "magnetic_order": "none"}, "notes_on_the_results": {"notes": ["The plasma frequency is 2.51 eV along b, 0.37 at 19° from c and 0.21 at 19° from the normal to the bc plane, with a root mean square of 1.47. On their own k-mesh, these sums have 0.14 states per eV and atom at the Fermi level.", "The resistivity times λ is 43.9 × 10⁻¹⁶ Ω m² along b, 1200 at 19° from c and 3500 at 19° from the normal to the bc plane, with a harmonic mean of 126. A product of over 999 isn't given as a value, since it is only rough, and the k-mesh's noise can make it far too low.", "Its free electrons move almost only along one direction. Such a metal often opens a gap by a Peierls distortion, which needs a larger cell or less symmetry than the relaxation allows.", "The remaining notes are on the crystal's structure and ground state.", "In our runs, under 1% of the halogen-rich crystals that began from a measured structure were metals without moments. So the real crystal may distort, split its valences or take moments, and have a gap, though HSE06 seldom opened one in such a metal's own structure."]}, "run_times": {"this_property": ["r²SCAN+rVV10 single point with band energies, 5 runs (11 atoms, 120 k-points): from 27 s (bands at 57 k-points) to 49 s (bands at 320 k-points) on 16 vCPUs (Intel Xeon), summing to 3.2 min.", "BoltzTraP2, band interpolation and Boltzmann transport, 3 runs (11 atoms, 4 bands): from 2 s (139 irreducible k-points) to 3 s (57 irreducible k-points) on 4 vCPUs (Intel Xeon), summing to 7 s.", "Together these used 51 vCPU-minutes."]}}